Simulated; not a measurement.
{"formula": "Ba2CoSi2O7", "space_group": "C2/c", "property": "electronic permittivity and Born charges", "method": {"name": "HSE06 perturbation theory, with the ions held, on the structure from r²SCAN+U (U = 2.3 eV on Co), in its magnetic order", "program": "dft", "known_error": "In our tests of HSE06 on 15 magnetic insulators, beside four in which it gave no value or didn't finish, the electronic permittivity was typically 6% from the measured one, and no crystal's mean error was much over 10%, except in two compounds of Eu, whose values were 20 and 51% too high."}, "notes": ["The indices and the reflectance, at normal incidence, hold well below the gap and above the vibrations, and the polarisability is by Clausius and Mossotti's relation. A single permittivity is a mean over directions, and the single index and the reflectance follow from the mean electronic permittivity. The principal indices are listed lowest first, and the birefringence is their spread.", "Tensors have x along a and y in the plane of a and b, and a Born tensor is that of the atom at its site's listed position, with a row for each direction of the field. An element's sites are numbered in the structure's order.", "The structure's stability wasn't tested in HSE06.", "The remaining notes are on the crystal's structure and ground state.", "In our tests on oxides, the gap in r²SCAN with a U missed measured ones by 0.5 eV on average, and was about as often too wide as too narrow.", "r²SCAN+U can choose the wrong magnetic order, or give one to a crystal that really has none."], "structure": {"cell": {"a": 8.469, "b": 10.742, "c": 8.485, "beta": 111.44}, "sites": [["Ba", "8f", 0.2265, 0.0419, 0.4737], ["Co", "4e", 0, 0.7423, 0.25], ["Si", "8f", 0.1135, 0.2823, 0.1378], ["O", "4e", 0, 0.3332, 0.25], ["O", "8f", 0.0272, 0.353, 0.9565], ["O", "8f", 0.1099, 0.1329, 0.1321], ["O", "8f", 0.2001, 0.1563, 0.7637]], "relaxed_in": "r²SCAN+U (U = 2.3 eV on Co)", "starting_structure": "a measured one from the Crystallography Open Database"}, "values": {"electronic_permittivity": 2.95, "refractive_index": 1.72, "principal_refractive_indices": [1.707, 1.712, 1.732], "birefringence": 0.025, "reflectance_below_the_gap": 0.07, "electronic_polarisability_Å3_per_formula_unit": 16.9, "electronic_permittivity_tensor": [[2.97, 0, -0.03], [0, 2.91, 0], [-0.03, 0, 2.96]], "born_charges_e": [{"site": "Ba", "mean": 2.67, "tensor": [[2.65, -0.04, -0.08], [-0.04, 2.77, 0.05], [-0.08, 0.02, 2.6]]}, {"site": "Co", "mean": 2.05, "tensor": [[2.29, 0, -0.1], [0, 1.53, 0], [-0.08, 0, 2.33]]}, {"site": "Si", "mean": 3.0, "tensor": [[3.11, 0.1, -0.08], [0.14, 2.91, -0.04], [-0.12, -0.07, 3.0]]}, {"site": "O1", "mean": -1.99, "tensor": [[-2.6, 0, 0.77], [0, -1.38, 0], [0.77, 0, -1.99]]}, {"site": "O2", "mean": -1.9, "tensor": [[-1.66, 0, -0.01], [0.06, -1.69, 0], [0.01, 0.05, -2.34]]}, {"site": "O3", "mean": -1.9, "tensor": [[-1.69, 0.02, 0.06], [-0.03, -2.33, -0.06], [0.06, -0.09, -1.67]]}, {"site": "O4", "mean": -1.92, "tensor": [[-2.26, -0.06, -0.22], [-0.02, -1.74, -0.08], [-0.23, -0.01, -1.75]]}]}, "ground_state": {"method": "r²SCAN+U", "program": "dft", "energy_above_hull_meV_per_atom": 0, "magnetic_order": "antiferromagnetic"}, "run_times": {"this_property": ["HSE06 single point (24 atoms, 9 k-points, spin-polarised): 2.6 min on 16 vCPUs (Intel Xeon).", "HSE06 DFPT permittivity and Born charges with their ground state (24 atoms, 9 k-points, further k-points of its own for the field's response, spin-polarised): 5.0 min on 32 vCPUs (Intel Xeon).", "Together these used 3.4 vCPU-hours."]}}